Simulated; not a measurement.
{"formula": "Ba5Al5Pb", "space_group": "P-6m2", "property": "phonon-limited electrical resistivity", "method": {"name": "Harmonic phonons and their coupling to the electrons by linear response in PBEsol, with spin–orbit coupling, and then the Boltzmann equation, whose result our own script scales to the converged plasma energy", "program": "dft", "known_error": "In our tests on 16 heavy metals it gave 0.6 to 1.3 times the measured resistivities, and typically 0.85 times."}, "notes": ["The mesh of phonons stands for a supercell 11 Å wide. The electrons' smearing of 0.4 eV, with which the phonons were calculated, can hide a weak charge-density wave. For the sums over the Fermi surface, the phonons and their coupling were interpolated onto a much denser mesh.", "The resistivity that is given without an axis is the inverse of the conductivity's mean over directions, the mean free path is a mean too, and the plasma energy a root mean square.", "In our tests on 19 superconductors, which were without spin–orbit coupling, λ in PBEsol missed the value inferred from experiment by a factor of 1.4 on average.", "It's in PBEsol since we don't run r²SCAN's linear response with spin–orbit coupling."], "caution": "Some of these results are doubtful; see the notes after them.", "structure": {"cell": {"a": 6.076, "c": 11.281}, "sites": [["Ba", "1a", 0, 0, 0], ["Ba", "2h", "1/3", "2/3", 0.3286], ["Ba", "2i", "2/3", "1/3", 0.2025], ["Al", "2g", 0, 0, 0.3258], ["Al", "3k", 0.8221, 0.1779, 0.5], ["Pb", "1c", "1/3", "2/3", 0]], "relaxed_in": "r²SCAN", "starting_structure": "a calculated one from the Materials Project"}, "values": {"resistivity_300K_microohm_cm": 100, "resistivity_by_axis_300K_microohm_cm": {"a": 110, "c": 87}, "resistivity_rise_300K_percent_per_K": 0.35, "resistivity_77K_microohm_cm": 20, "resistivity_of_8nm_wire_along_best_of_three_axes_300K_microohm_cm": 110, "current_weighted_mean_free_path_300K_nm": 5.2, "drude_lifetime_300K_fs": 10, "electronic_thermal_conductivity_by_wiedemann_franz_300K_W_per_m_K": 7.2, "plasma_energy_eV": 2.2, "plasma_energy_by_axis_eV": {"a": 2.1, "c": 2.3}, "root_mean_square_fermi_speed_1e6_m_per_s": 0.37, "states_of_both_spins_at_fermi_level_per_eV_per_atom": 0.41, "electron_phonon_coupling_lambda": 0.4, "transport_electron_phonon_coupling": 0.41, "phonon_energy_below_which_half_of_the_transport_coupling_lies_meV": 9.9, "phonon_energy_below_which_half_of_the_resistivity_at_77K_lies_meV": 8.5}, "ground_state": {"method": "r²SCAN", "program": "dft", "energy_above_hull_meV_per_atom": 0, "magnetic_order": "none"}, "notes_on_the_results": {"notes": ["The values aren't for the structure given, but for the one to which it relaxes again in PBEsol without spin–orbit coupling, where its volume is 4.7% smaller.", "In μΩ cm, the resistivity is 1207 times the transport coupling, λ_tr, over the square of the plasma energy in eV, times 0.97 for how fully 300 K excites the phonons, and times 1.00 for the rest: the current favours the states that scatter least, and the bands change within kT of the Fermi level. The rise with temperature and the value at 77 K are by Ziman's formula, which at 77 K lay 10 to 80% above the full Boltzmann equation in our tests.", "The wire is a square one along c, the best of three directions at right angles, whose walls scatter every electron diffusely. Wires in other directions may differ: in our two tests on cubic metals, they gave up to 7% more in NiAl, and about twice as much in ReO₃.", "The mean free path isn't scaled to the converged plasma energy, and its convergence with the mesh for the Fermi surface wasn't checked. With an eighth of the points on the mesh for the Fermi surface, the resistivity comes out within 1%, and the wire's differs by 1%. The full mesh's density of states is within 3% of the converged one. The phonons' own mesh wasn't refined. At q = (0, 0, 0.5) and q = (0.5, 0, 0.5) in the reciprocal axes of the cell that is given, where a distortion would double the primitive cell, the phonons are merely interpolated, so an instability there could be missed."]}, "run_times": {"this_property": ["PBEsol single point, 2 runs (11 atoms): 18 s (32 k-points) and 44 s (405 k-points) on 4 vCPUs (Intel Xeon).", "PBEsol relaxation (11 atoms, 144 k-points, 5 steps): 32 s on 4 vCPUs (Intel Xeon).", "PBEsol+SOC DFPT electron–phonon coupling with its ground state, Boltzmann resistivity and Eliashberg equations (11 atoms, 108 k-points, 4-point q-mesh, 2,048-point fine k- and q-mesh): 92 min on 60 vCPUs (Intel Xeon).", "Together these used 92 vCPU-hours."]}}